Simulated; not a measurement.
{"formula": "AgN3O4", "space_group": "Pbca", "property": "effective masses", "method": {"name": "r²SCAN without spin–orbit coupling or phonons, as the bare bands' conductivity masses, averaged over each edge's carriers at 300 K", "program": "The DFT code and BoltzTraP2 26.3.1"}, "notes": ["A carrier's mass is the harmonic mean over directions.", "The distance to the next band is the least at one k-point, among the states within 0.1 eV of the edge.", "A density-of-states mass gives the effective density of states at 300 K, and can lie under the conductivity mass where a band isn't parabolic.", "Values are capped at 50 mₑ. A heavier mass is only rough, and the interpolation's noise can make it far too light.", "The remaining notes are on the crystal's structure and ground state.", "r²SCAN puts Cu's and Ag's filled d levels too high, so such a compound's gap is typically 0.8 to 1.5 eV too narrow, and can close."], "caution": "Some of these results are doubtful; see the notes after them.", "values": {"electron_mass_mₑ": 6.4, "electron_masses_by_direction_mₑ": {"along c": 4.7, "along b": 7.6, "along a": 7.9}, "electron_density_of_states_mass_mₑ": 5.7, "effective_density_of_conduction_states_at_300_K_per_cm3": 3.4e+20, "conduction_bottom_at": "Γ", "distance_to_the_next_conduction_band_eV": 0.0, "hole_mass_mₑ": 6.2, "hole_masses_by_direction_mₑ": {"along b": 2.6, "along c": 11, "along a": "over 50"}, "hole_density_of_states_mass_mₑ": 9.9, "effective_density_of_valence_states_at_300_K_per_cm3": 7.8e+20, "valence_top_at": "Γ", "distance_to_the_next_valence_band_eV": 0.0}, "structure": {"cell": {"a": 5.796, "b": 9.844, "c": 13.798}, "sites": [["Ag", "8c", 0.0516, 0.1045, 0.1378], ["N", "8c", 0.0923, 0.6801, 0.8684], ["N", "8c", 0.0826, 0.578, 0.8028], ["N", "8c", 0.1605, 0.6443, 0.9605], ["O", "8c", 0.0772, 0.6176, 0.717], ["O", "8c", 0.068, 0.0435, 0.3243], ["O", "8c", 0.1269, 0.7339, 0.0205], ["O", "8c", 0.2365, 0.0376, 0.9793]], "relaxed_in": "r²SCAN", "starting_structure": "a measured one from the Crystallography Open Database"}, "ground_state": {"method": "r²SCAN", "program": "dft", "energy_above_hull_meV_per_atom": 257, "magnetic_order": "none"}, "notes_on_the_results": {"notes": ["Holes, whose edge lies at Γ: 2.63 mₑ along b, 11.4 along c and 69 along a, with a harmonic mean of 6.21. Their density-of-states mass, with all bands and valleys, is 9.85 mₑ. At the edge's own wavevector, the next band lies 0.04 eV lower. Among the states within 0.1 eV of the edge, that vertical distance falls to zero."], "on_the_method": {"known_error": "We have no test on bands as narrow as its electrons' and holes', whose masses depend strongly on the functional, and whose real carriers often hop as small polarons."}}, "run_times": {"this_property": ["r²SCAN single point with band energies, 7 runs (64 atoms, 12 k-points): from 11 s (bands at 4 k-points) to 3.2 min (bands at 320 k-points) on 16 vCPUs (AMD EPYC), summing to 9.4 min.", "BoltzTraP2, band interpolation and Boltzmann transport (64 atoms, 20 bands, 335 irreducible k-points): 8 s on 4 vCPUs (AMD EPYC).", "Together these used 2.5 vCPU-hours."]}}